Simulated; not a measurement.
{"formula": "IrSn2", "space_group": "Cmce", "property": "orbital make-up of the electronic states", "method": {"name": "r²SCAN, with Löwdin's projections of the states", "program": "our DFT code", "known_error": "In our tests on 61 crystals, our DFT code and VASP agreed within 0.05 eV on a centre and 1 point on a share nine times in ten, but another choice of orbitals often changes a share by 10 to 60% of itself, and typically moves a centre by 0.1 eV, or by 0.3 for an early metal's d and 0.7 for a metal's p."}, "notes": ["Our DFT code projects the states on free atoms' orbitals, made orthogonal by Löwdin's method, and our own script averages over energy, so counts and shares are approximate.", "A shell's centre is the mean energy of the middle 80% of its filled states, over all its element's atoms, and its marks are the means around their 10% and 90% points. Its count includes its share of the bonds, so a formally empty shell has one too.", "Energies are from the Fermi level, and states are counted down to −12 eV, or −17 for Sn 5s and Sn 5p. A shell may have gaps between its marks, so its centre is a mean and needn't be a level. Weight in a distant band can pull a mark far out, and the centre too.", "Densities of states are of both spins, and are converged to about 5%, except beside narrow peaks and in dips. Those at the Fermi level are averaged over about 0.1 eV, so beside a steep edge they take in its tail.", "The rest of the states lies in shells that aren't named, such as most elements' outer s, or in no orbital, as between the atoms. Most metals' empty p shells aren't projected on, so their neighbours' counts and shares take in part of that weight.", "These states are calculated without spin–orbit coupling, which would split Ir 5d and Sn 5p."], "structure": {"cell": {"a": 12.232, "b": 6.357, "c": 6.36}, "sites": [["Ir", "8d", 0.1194, 0, 0], ["Sn", "8e", 0.25, 0.2456, 0.25], ["Sn", "8f", 0, 0.1597, 0.6596]], "relaxed_in": "r²SCAN", "starting_structure": "a guess, made by putting other elements into another crystal's structure, and relaxing or resizing it with learned potentials"}, "values": {"filled_shells": {"Ir 5d": {"electrons_per_atom": 8.2, "centre_eV": -2.85, "lower_mark_eV": -5.3, "upper_mark_eV": -1.1}, "Sn 5s": {"electrons_per_atom": 1.4, "centre_eV": -7.73, "lower_mark_eV": -10.5, "upper_mark_eV": -2.8}, "Sn 5p": {"electrons_per_atom": 2.5, "centre_eV": -3.84, "lower_mark_eV": -8.5, "upper_mark_eV": -0.8}}, "states_at_the_fermi_level_per_eV_per_atom": 0.28, "mean_states_per_eV_per_atom_in_ranges_from_the_fermi_level": {"−1.5 to 0 eV": 0.58, "−0.3 to 0 eV": 0.32, "0 to 0.3 eV": 0.27, "0 to 1.5 eV": 0.25}, "shares_at_the_fermi_level_percent": {"Ir 5d": 41, "Sn 5p": 38, "Sn 5s": 14, "the rest": 7}, "states_at_the_fermi_level_per_eV_per_atom_of_its_element": {"Ir 5d": 0.35, "Sn 5s": 0.06, "Sn 5p": 0.16}}, "ground_state": {"method": "r²SCAN", "program": "our DFT code", "energy_above_hull_meV_per_atom": 26, "magnetic_order": "none"}, "notes_on_the_results": {"notes": ["Within 1.5 eV of the Fermi level the density of states, per eV and atom and averaged over about 0.1 eV, is highest (0.82) at −1.20 eV. Within 1.5 eV of the Fermi level it is lowest (0.18) at +0.50 eV.", "The remaining notes are on the crystal's structure and ground state.", "The crystal lies 26 meV per atom above another structure of this formula, a measured one (COD 9009019) in space group Fm-3m."]}, "run_times": {"this_property": ["Our DFT code, r²SCAN single point with density of states (12 atoms, 294 k-points, 1,584-point k-mesh for the density of states): 51 s on 16 vCPUs (Intel Xeon)."]}}